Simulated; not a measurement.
{"formula": "ZnSe", "space_group": "R3m", "property": "electronic permittivity and Born charges", "method": {"name": "HSE06 perturbation theory, with the ions held, on the structure from r²SCAN", "program": "dft", "known_error": "In our tests of HSE06 on 19 crystals without moments, the electronic permittivity was typically 2% from the measured one, and at worst 35% too low."}, "notes": ["The indices and the reflectance, at normal incidence, hold well below the gap and above the vibrations, and the polarisability is by Clausius and Mossotti's relation. A single permittivity is a mean over directions, and the single index and the reflectance follow from the mean electronic permittivity. The principal indices are listed lowest first, and the birefringence is their spread.", "Tensors have x along a and y in the plane of a and b, and a Born tensor is that of the atom at its site's listed position, with a row for each direction of the field. An element's sites are numbered in the structure's order.", "The structure's stability wasn't tested in HSE06.", "The remaining notes are on the crystal's structure and ground state.", "The gap in r²SCAN is typically 20 to 30% too narrow, by our tests."], "caution": "Some of these results are doubtful; see the notes after them.", "values": {"electronic_permittivity": 5.97, "refractive_index": 2.44, "principal_refractive_indices": [2.438, 2.438, 2.454], "birefringence": 0.017, "reflectance_below_the_gap": 0.176, "electronic_polarisability_Å3_per_formula_unit": 6.77, "electronic_permittivity_tensor": [[5.94, 0, 0], [0, 5.94, 0], [0, 0, 6.02]], "born_charges_e": [{"site": "Zn1", "mean": 2.05, "tensor": [[2.04, 0, 0], [0, 2.04, 0], [0, 0, 2.07]]}, {"site": "Zn2", "mean": 2.03, "tensor": [[1.99, 0, 0], [0, 1.99, 0], [0, 0, 2.1]]}, {"site": "Zn3", "mean": 2.04, "tensor": [[2.01, 0, 0], [0, 2.01, 0], [0, 0, 2.09]]}, {"site": "Zn4", "mean": 2.03, "tensor": [[2.0, 0, 0], [0, 2.0, 0], [0, 0, 2.1]]}, {"site": "Zn5", "mean": 2.03, "tensor": [[1.99, 0, 0], [0, 1.99, 0], [0, 0, 2.1]]}, {"site": "Se1", "mean": -2.04, "tensor": [[-2.0, 0, 0], [0, -2.0, 0], [0, 0, -2.11]]}, {"site": "Se2", "mean": -2.03, "tensor": [[-1.99, 0, 0], [0, -1.99, 0], [0, 0, -2.1]]}, {"site": "Se3", "mean": -2.04, "tensor": [[-2.02, 0, 0], [0, -2.02, 0], [0, 0, -2.07]]}, {"site": "Se4", "mean": -2.03, "tensor": [[-1.99, 0, 0], [0, -1.99, 0], [0, 0, -2.1]]}, {"site": "Se5", "mean": -2.04, "tensor": [[-2.01, 0, 0], [0, -2.01, 0], [0, 0, -2.08]]}]}, "measured": ["Measured on ZnSe (F-43m): electronic permittivity 5.7.", "Measured on ZnSe (F-43m): electronic permittivity 5.9.", "Measured on ZnSe (F-43m): refractive index 2.4 (mean value).", "Measured on ZnSe (cubic, F-43m): refractive index 2.6 (single crystal, at 633 nm).", "Measured on ZnSe (F-43m): refractive index 2.66 (at 588 nm)."], "structure": {"cell": {"a": 4.001, "c": 49.239}, "sites": [["Zn", "3a", 0, 0, 0], ["Zn", "3a", 0, 0, 0.1334], ["Zn", "3a", 0, 0, 0.2668], ["Zn", "3a", 0, 0, 0.4001], ["Zn", "3a", 0, 0, 0.5335], ["Se", "3a", 0, 0, 0.0499], ["Se", "3a", 0, 0, 0.1833], ["Se", "3a", 0, 0, 0.3166], ["Se", "3a", 0, 0, 0.45], ["Se", "3a", 0, 0, 0.5834]], "relaxed_in": "r²SCAN", "starting_structure": "a calculated one from the Alexandria database"}, "ground_state": {"method": "r²SCAN", "program": "dft", "energy_above_hull_meV_per_atom": 0, "magnetic_order": "none"}, "notes_on_the_results": {"notes": ["Those differ slightly, which adds to the error of any difference between the runs, and can by itself fail a check.", "The field's k-mesh was a little too coarse. So HSE06's response is corrected by two thirds of the change that r²SCAN shows from that mesh to a converged one, since HSE06's electronic permittivity changed by about that share in our tests. Uncorrected, the mean electronic permittivity is 5.80."]}, "run_times": {"this_property": ["HSE06 single point (10 atoms, 25 k-points): 23 s on 16 vCPUs (Intel Xeon).", "HSE06 DFPT permittivity and Born charges with their ground state (10 atoms, 25 k-points): 7.0 min on 16 vCPUs (Intel Xeon).", "r²SCAN DFPT permittivity and Born charges with their ground state (10 atoms, 25 k-points): 2.6 min on 4 vCPUs (Intel Xeon).", "r²SCAN DFPT permittivity and Born charges with their ground state (10 atoms, 100 k-points, further k-points of its own for the field's response): 45 s on 16 vCPUs (Intel Xeon).", "Together these used 2.3 vCPU-hours."]}}